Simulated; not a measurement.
{"formula": "Rb3(O2)F2", "space_group": "Immm", "property": "refractive index and optical absorption", "method": {"name": "r²SCAN by independent particles, moved to HSE06's gap, without excitons, local fields, phonons or spin–orbit coupling", "program": "dft", "known_error": "We have no test on magnets, and in our tests on 54 other crystals with direct gaps over 1.2 eV, it missed the refractive index measured below the gap by 3% on average."}, "notes": ["The onsets share the error of HSE06's gap. We have no test on such magnets, and in our tests on 44 magnetic insulators of 3d metals HSE06 missed the measured gap by 0.7 eV on average.", "Coordinates of k are in the reciprocal axes of the conventional cell.", "The remaining notes are on the crystal's structure and ground state.", "Where the moments lie on non-metals, the gap in r²SCAN can be far narrower than a hybrid functional's.", "r²SCAN can choose the wrong magnetic order, or give one to a crystal that really has none."], "caution": "Some of these results are doubtful; see the notes after them.", "structure": {"cell": {"a": 4.231, "b": 5.624, "c": 12.799}, "sites": [["Rb", "2a", 0, 0, 0], ["Rb", "4i", 0, 0, 0.3037], ["O", "4j", 0.5, 0, 0.4481], ["F", "4j", 0.5, 0, 0.1628]], "relaxed_in": "r²SCAN", "starting_structure": "a calculated one from the Alexandria database"}, "values": {"refractive_index_at_long_wavelengths": 1.44, "electronic_permittivity": 2.09, "refractive_index_at_589_nm": 1.45, "refractive_index_at_589_nm_by_polarisation": {"along a": 1.42, "along b": 1.43, "along c": 1.51}, "birefringence_at_long_wavelengths": 0.087, "birefringence_at_589_nm": 0.093, "abbe_number": 65, "onset_of_direct_absorption_at_1_per_μm_eV": 5.63, "onset_above_band_gap_eV": 2.87, "onset_of_direct_absorption_at_10_per_μm_eV": 7.44, "direct_absorption_at_589_nm_per_μm": 0, "efficiency_of_an_ideal_solar_cell_0.5_μm_thick_by_direct_absorption_percent": 0.4}, "ground_state": {"method": "r²SCAN", "program": "dft", "energy_above_hull_meV_per_atom": 23, "magnetic_order": "ferromagnetic", "kind_of_order_is_decided_in_this_method": false}, "notes_on_the_results": {"notes": ["Every transition is moved up by 1.76 eV, which makes the least direct gap 2.81 eV, as in HSE06. The band gap in HSE06 is 2.76 eV, and without phonons nothing is absorbed between the two.", "The transition across r²SCAN's least direct gap, at a point near k = (0.2, 0.5, 0.5), is forbidden or nearly so: its Kane energy 2|p|²/m is under 0.01 eV. No transition at that point up to 3.0 eV higher has a mean Kane energy of 1 eV.", "Direct absorption that is under 1 per μm, but can still matter in a thick piece, begins at the least direct gap of 2.81 eV.", "Some polarisation reaches 1 per μm at 5.63 eV, and at 5.80 eV all of them do, a spread of 0.17 eV. By axis, it is first reached at 5.63 eV along a, 5.80 eV along b and 5.63 eV along c.", "Up to 10 eV, the mean ε₂, smoothed by 0.1 eV, has peaks of 0.37 at 5.8 eV and 2.2 at 7.5 eV.", "The mean indices, the absorption, its onsets and the efficiency are from n and k averaged over the three principal polarisations, whose permittivities are the eigenvalues of the complex tensor. The electronic permittivity is the mean of those eigenvalues in the static limit, and so needn't be the mean index squared.", "Sunlight (AM1.5G) offers 3.4 mA/cm² above the band gap of 2.76 eV, of which a film 500 nm thick on a mirror, with no reflection at its front, absorbs 0.2 by direct transitions. With only the radiative loss of a perfect absorber with that gap, a film's efficiency would be 0.4%. That is as uncertain as the absorption near the edge.", "The shift exceeds the gap that it corrects, so the strength of the absorption near the edge is uncertain. Where that absorption is strong, the index is uncertain too, even at long wavelengths. In a magnet one shift for all transitions is crude, and those within an ion's own shell, which colour many such crystals, are missing.", "The remaining notes are on the crystal's structure and ground state.", "The magnetic order is undecided, since the lowest states are too close to rank with confidence.", "The gap depends on the order: in r²SCAN and on the same k-points, another state, with opposed spins and no net moment, has a gap that is 0.09 eV wider."]}, "run_times": {"this_property": ["HSE06 single point with band energies (7 atoms, 48 k-points, bands at 5 k-points, spin-polarised): 21 s on 16 vCPUs (Intel Xeon).", "r²SCAN single point with independent-particle optics (7 atoms, 288 k-points, 144-point k-mesh for the optics, 57 bands, k·p interpolation between the k-points, spin-polarised): 52 s on 4 vCPUs (Intel Xeon).", "r²SCAN single point with independent-particle optics (7 atoms, 288 k-points, 1 k-point for the optics, 11 empty bands, spin-polarised): 27 s on 4 vCPUs (Intel Xeon).", "Together these used 11 vCPU-minutes."]}}